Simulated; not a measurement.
{"formula": "VSiTe", "space_group": "P4/nmm", "property": "band gap", "method": {"name": "HSE06, without phonons or spin–orbit coupling", "program": "dft", "known_error": "In our tests HSE06 left no gap in two magnets that are measured to have one of about 1 eV or more."}, "notes": ["The calculation keeps the crystal's symmetry, so it could miss a gap that needs orbitals or charges to order, or atoms to pair."], "caution": "The crystal's structure or ground state is in some doubt; see the notes after the results.", "structure": {"origin_choice": 2, "cell": {"a": 3.442, "c": 9.741}, "sites": [["V", "2c", 0.25, 0.25, 0.1914], ["Si", "2a", 0.75, 0.25, 0], ["Te", "2c", 0.25, 0.25, 0.6684]], "relaxed_in": "r²SCAN+rVV10", "starting_structure": "a calculated one from the Alexandria database"}, "values": {"band_gap_eV": 0.0}, "ground_state": {"method": "r²SCAN+rVV10", "program": "dft", "energy_above_hull_meV_per_atom": 150, "band_gap_eV": 0.0, "band_gap_with_spin_orbit_eV": 0.0, "magnetic_order": "antiferromagnetic"}, "notes_on_the_results": {"notes": ["The remaining notes are on the crystal's structure and ground state.", "DFT often gives a metal weak moments that the real one lacks, so this one's may not be real."]}, "run_times": {"this_property": ["HSE06 single point with band energies (12 atoms, 64 k-points, bands at 5 k-points, spin-polarised): 81 s on 16 vCPUs (AMD EPYC).", "PBEsol+U single point, 3 runs (12 atoms, 18 k-points, spin-polarised): 7 to 9 s each on 4 vCPUs, summing to 24 s.", "PBEsol+U search for the lowest filling of the orbitals (12 atoms, 18 k-points, spin-polarised, light settings): 1.8 min on 4 vCPUs (AMD EPYC).", "HSE06 single point (12 atoms, 64 k-points, spin-polarised): 51 s on 16 vCPUs (AMD EPYC).", "Together these used 44 vCPU-minutes."]}}